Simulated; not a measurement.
{"formula": "TlIO4", "space_group": "I4_1/a", "property": "lattice thermal conductivity", "of": {"temperature_K": 300}, "method": {"name": "the phonons' Boltzmann equation with three-phonon, four-phonon and isotope scattering, and wave-like tunnelling between branches, on forces from r²SCAN", "program": "The DFT code, phono3py 4.13 and FourPhonon 1.3, with our own scripts for the force constants", "known_error": "In our test of r²SCAN near 300 K on 7 crystals with such strongly damped phonons, it was typically a factor of 1.4 from the measured value, and mostly too low."}, "notes": ["The crystal is taken as perfectly ordered, and any mixing of its elements on one kind of site, as in a solid solution, would usually lower the conductivity, and greatly if their masses differ widely.", "The conductivity is a mean over directions, for the perfect lattice as it is at 0 K, whether or not that survives to this temperature.", "The force constants were fitted to the forces in 118 randomly displaced supercells, with Born charges found by perturbation theory with r²SCAN.", "The strongest bonds set the cubic forces' share, which says little of a loosely held atom.", "The carriers' medians are weighted by the heat that each mode carries, and that of the free path needn't be the product of the other two. These medians follow whichever modes still carry the heat, so more scattering can raise them.", "Branches are counted from the lowest at each wavevector.", "The phonons' mesh has 810 wavevectors, and a listed mode's share of the heat is that of all its equivalent wavevectors together. The modes nearest Γ also stand for the longer waves that the mesh misses, so their shares, and those of the lowest frequencies, depend on the mesh. The four-phonon rates are sampled at random, so the lifetime and share of a mode that is scattered mostly that way can be far off.", "Tunnelling between branches is in the conductivity, and is left out of the shares of the heat and of the medians.", "Wavevectors q are in the reciprocal axes of the conventional cell.", "The vibrations are calculated without spin–orbit coupling, which can shift them with such heavy atoms.", "The remaining notes are on the crystal's structure and ground state.", "The gap in r²SCAN is typically 20 to 30% too narrow, by our tests."], "caution": "Some of these results are doubtful; see the notes after them.", "values": {"conductivity_W_per_m_K": 0.68, "conductivity_by_axis_W_per_m_K": {"a": 0.7, "b": 0.7, "c": 0.64}, "isotopically_pure_conductivity_W_per_m_K": 0.68, "conductivity_in_100_nm_grains_W_per_m_K": 0.61, "conductivity_by_axis_within_one_100_nm_grain_W_per_m_K": {"a": 0.62, "b": 0.62, "c": 0.59}, "frequency_below_which_heat_is_carried_in_100_nm_grains_cm-1": {"50%": 28, "90%": 134}, "percent_of_heat_by_the_lowest_three_branches_in_100_nm_grains": 66, "lattice_thermal_diffusivity_mm2_per_s": 0.38, "isochoric_heat_capacity_MJ_per_m3_K": 1.81, "heat_carriers": {"median_free_path_nm": 7.2, "median_speed_km_per_s": 1.3, "median_lifetime_ps": 4.7, "percent_of_heat_capacity_that_carries_half_the_heat": 1.2}, "frequency_below_which_heat_is_carried_cm-1": {"50%": 26, "90%": 117}, "percent_of_heat_by_frequency_cm-1": {"0 to 50": 80, "50 to 100": 8, "100 to 150": 3, "150 to 200": 0, "200 to 250": 1, "250 to 300": 6, "over 300": 2}, "percent_of_heat_by_branch": {"1": 28, "2": 20, "3": 22, "4": 1, "5": 5, "6": 8, "7 to 36": 16}, "modes_that_carry_the_most_heat": [{"branch": 3, "at": "q = (1/9, 0, 0)", "equivalent_wavevectors": 4, "frequency_cm-1": 15, "speed_km_per_s": 2.5, "lifetime_ps": 25, "percent_of_heat": 5.8}, {"branch": 3, "at": "q = (1/9, 0, 1/5)", "equivalent_wavevectors": 8, "frequency_cm-1": 20, "speed_km_per_s": 2.4, "lifetime_ps": 11, "percent_of_heat": 3.7}, {"branch": 2, "at": "q = (1/9, 0, 0)", "equivalent_wavevectors": 4, "frequency_cm-1": 9, "speed_km_per_s": 1.9, "lifetime_ps": 21, "percent_of_heat": 2.7}, {"branch": 1, "at": "q = (1/9, 1/9, 0)", "equivalent_wavevectors": 4, "frequency_cm-1": 7, "speed_km_per_s": 1.5, "lifetime_ps": 35, "percent_of_heat": 2.5}, {"branch": 3, "at": "q = (0, 0, 1/5)", "equivalent_wavevectors": 2, "frequency_cm-1": 12, "speed_km_per_s": 2.4, "lifetime_ps": 28, "percent_of_heat": 2.2}, {"branch": 1, "at": "q = (1/9, 1/9, 1/5)", "equivalent_wavevectors": 8, "frequency_cm-1": 10, "speed_km_per_s": 1.4, "lifetime_ps": 19, "percent_of_heat": 2.1}, {"branch": 1, "at": "q = (1/9, 0, 1/5)", "equivalent_wavevectors": 8, "frequency_cm-1": 9, "speed_km_per_s": 1.1, "lifetime_ps": 25, "percent_of_heat": 1.9}, {"branch": 3, "at": "q = (1/9, 1/9, 1/5)", "equivalent_wavevectors": 8, "frequency_cm-1": 26, "speed_km_per_s": 2.4, "lifetime_ps": 6.2, "percent_of_heat": 1.9}], "heat_capacity_weighted_anharmonic_linewidth_percent_of_frequency": 7.8, "that_linewidth_without_four_phonon_scattering_percent": 4.2, "cubic_forces_at_classical_thermal_displacements_percent_of_harmonic": 17, "four_phonon_percent_of_heat_carrying_phonons_scattering": 21, "tunnelling_percent_of_conductivity": 28}, "structure": {"origin_choice": 2, "cell": {"a": 5.906, "c": 12.682}, "sites": [["Tl", "4a", 0, 0.25, 0.125], ["I", "4b", 0, 0.25, 0.625], ["O", "16f", 0.1291, 0.0372, 0.7043]], "relaxed_in": "r²SCAN", "starting_structure": "a calculated one from the Materials Project"}, "ground_state": {"method": "r²SCAN", "program": "dft", "energy_above_hull_meV_per_atom": 140, "magnetic_order": "none"}, "notes_on_the_results": {"notes": ["The conductivity would be 27% higher without four-phonon scattering, and unchanged in the relaxation-time approximation.", "Our own correction for the longest sound waves, which phono3py's mesh samples poorly, gives 9% of the conductivity.", "The grains' walls are taken to scatter every phonon. The conductivity in grains includes 0.19 W/(m K) of tunnelling, which was calculated again with the walls' scattering added to the modes' widths. The values by axis within one grain include tunnelling.", "Tunnelling isn't calculated again for the mean values without four-phonon scattering and with one isotope of each element, but is held at 0.19 W/(m K).", "By the fitted force constants, the lowest optical mode at Γ is 43 cm⁻¹, moving the atoms mostly along c, with 74% of its kinetic energy on Tl and 19% on I; and the lowest mode of the waves that double the cell, at the zone-boundary point q = (0, 0, 1), is 27 cm⁻¹, moving the atoms mostly perpendicular to c, with 61% of its kinetic energy on Tl, 24% on I and 15% on O. Under 40 cm⁻¹ the fit can be off by tens of cm⁻¹, and can hide a weak instability. A mode can be low because its atoms are heavy, so these shares needn't show which atom is held most loosely.", "At 300 K its phonons are strongly damped. Heat then also shifts their frequencies, which is left out, and can change the value by a third or more.", "A separate calculation of its harmonic spectrum, by frozen waves, found no imaginary mode at its own wavevectors."]}, "run_times": {"this_property": ["Drawing of randomly displaced supercells: 2 s on 4 vCPUs (Intel Xeon).", "r²SCAN single point, 84 runs: from 5 s (48 atoms, 2×2×2 k-mesh) to 16 s (60 atoms, 9 k-points) on 16 vCPUs, summing to 14 min.", "r²SCAN single point, 38 runs: from 11 s (36 atoms, 4 k-points) to 22 s (48 atoms, 6 k-points) on 4 vCPUs (AMD EPYC), summing to 10 min.", "r²SCAN DFPT permittivity and Born charges with their ground state (12 atoms, 75 k-points, further k-points of its own for the field's response): 14 s on 16 vCPUs (AMD EPYC).", "phono3py and FourPhonon, phonon Boltzmann transport with three-phonon scattering and randomly sampled four-phonon processes, after a fit of force constants to given forces (12 atoms, 810 three-phonon q-points): 3.3 min on 16 vCPUs (AMD EPYC).", "Together these used 5.3 vCPU-hours."]}}